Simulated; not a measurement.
{"formula": "CaAuO2", "space_group": "C2/m", "property": "Bader charges", "method": {"name": "r²SCAN, with Bader's analysis of the density", "program": "our DFT code", "known_error": "In our tests on over 100 crystals, our DFT code's and VASP's mean charges of an element differed by 0.01 e in the median, and by about 0.3 e at most, in perchlorates, where our DFT code's match a calculation with all the electrons."}, "notes": ["Sites are numbered by element in the order of the structure's list, and are given only where an element's atoms differ by 0.05 e or more.", "A Bader charge is not an oxidation state: in a salt it's usually smaller, and in an alloy it also counts how the atoms share the space.", "Our own script averages the atoms' charges, and gives any maximum of the density on a bond between two like atoms of a non-metal or metalloid to those atoms.", "The values leave out spin–orbit coupling.", "The remaining notes are on the crystal's structure and ground state.", "In our tests on compounds of Rh, Ir, Pd, Pt or Au with oxygen or a halogen, the gap in r²SCAN was typically 30 to 50% narrower than HSE06's, which may itself be too wide."], "structure": {"cell": {"a": 6.838, "b": 9.552, "c": 3.443, "beta": 89.82}, "sites": [["Ca", "4e", 0.25, 0.25, 0], ["Au", "2c", 0, 0, 0.5], ["Au", "2d", 0, 0.5, 0.5], ["O", "4h", 0, 0.213, 0.5], ["O", "4i", 0.2497, 0, 0.8154]], "relaxed_in": "r²SCAN", "starting_structure": "a calculated one from the Alexandria database"}, "values": {"mean_charges_e": {"Ca": 1.6, "Au": 0.7, "O": -1.15}, "charges_of_unlike_sites_e": {"Au1": 1.02, "Au2": 0.37, "O1": -1.24, "O2": -1.05}, "mean_basin_volumes_Å3": {"Ca": 12.0, "Au": 19.1, "O": 12.6}}, "ground_state": {"method": "r²SCAN", "program": "our DFT code", "energy_above_hull_meV_per_atom": 84, "magnetic_order": "none"}, "run_times": {"this_property": ["Our DFT code, r²SCAN single point with Bader charges (8 atoms, 336 k-points): 16 s on 4 vCPUs (AMD EPYC)."]}}